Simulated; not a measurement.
{"formula": "LaMg2Ni9", "space_group": "R-3m", "property": "Bader charges", "method": {"name": "r²SCAN, with Bader's analysis of the density", "program": "our DFT code", "known_error": "In our tests on over 100 crystals, our DFT code's and VASP's mean charges of an element differed by 0.01 e in the median, and by about 0.3 e at most, in perchlorates, where our DFT code's match a calculation with all the electrons."}, "notes": ["Sites are numbered by element in the order of the structure's list, and are given only where an element's atoms differ by 0.05 e or more.", "A Bader charge is not an oxidation state: in a salt it's usually smaller, and in an alloy it also counts how the atoms share the space.", "Our own script averages the atoms' charges, and gives any maximum of the density on a bond between two like atoms of a non-metal or metalloid to those atoms.", "Electrons between the atoms, as in an electride, count as an atom's unless the density has a maximum there."], "caution": "The crystal's structure or ground state is in some doubt; see the notes after the results.", "values": {"mean_charges_e": {"La": 1.39, "Mg": 1.59, "Ni": -0.51}, "charges_of_unlike_sites_e": {"Ni1": -0.72, "Ni2": -0.26, "Ni3": -0.55}, "mean_basin_volumes_Å3": {"La": 18.6, "Mg": 5.8, "Ni": 14.5}}, "structure": {"cell": {"a": 4.866, "c": 23.522}, "sites": [["La", "3a", 0, 0, 0], ["Mg", "6c", 0, 0, 0.1451], ["Ni", "3b", 0, 0, 0.5], ["Ni", "6c", 0, 0, 0.3337], ["Ni", "18h", 0.1652, 0.8348, 0.248]], "relaxed_in": "r²SCAN", "starting_structure": "a measured one from the Crystallography Open Database"}, "ground_state": {"method": "r²SCAN", "program": "our DFT code", "energy_above_hull_meV_per_atom": 8, "magnetic_order": "ferromagnetic"}, "notes_on_the_results": {"notes": ["The remaining notes are on the crystal's structure and ground state.", "DFT often gives a metal weak moments that the real one lacks, so this one's may not be real."]}, "run_times": {"this_property": ["Our DFT code, r²SCAN single point with Bader charges (12 atoms, 784 k-points, spin-polarised): 37 s on 16 vCPUs (AMD EPYC)."]}}